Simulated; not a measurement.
{"material": "amorphous SiO₂/largely crystalline HfO₂ with an oxide layer of 50% Mg and 50% Zr", "family": "dipole layers between amorphous silica and largely crystalline hafnia", "design": {"dopant": "Zr", "codopant": "Mg", "share": 50}, "added_cations_1e14_per_cm2": {"Mg": 3.63, "Zr": 3.63}, "method": "Learned potentials made this structure. NEP89 quenched the two films, and PET-MAD relaxed them, and then, with every mass set to 25 u, melted the middle of the stack at 5000 K, held it at 3200 K for 4.5 ps, cooled it to 1400 K in 9 ps and then to 100 K, and relaxed it. r²SCAN at 500 eV (PAW, Γ point, dipole correction) then relaxed it for up to 12 steps, towards 0.12 eV/Å. Atoms tagged 0 stayed where the potentials put them, and those tagged 2 moved as one body. The undoped stacks' and crystalline oxides' values were calculated beforehand in the DFT code, with the same PAW files. A threshold shift is the vacuum step of a blank, which is the same stack with a layer of HfO₂, less this stack's.", "check_against_measurements": "This method missed its check: for six elements, differences between mean shifts were 0.32 V off, where 0.25 was allowed and predicting no change gives 0.44. That supports a large change's direction, and not its size. The other quantities are unchecked. No measured shift was compared for Zr.", "limits": "There is no silicon channel, gate metal or fixed charge, and the layer was put at the interface by hand. The potentials have no explicit long-range electrostatics. PET-MAD's energies favour large dipoles more than r²SCAN's do, so it probably exaggerates differences between layers. The slab's free faces can set its gap. The melt's height is fixed by an assumed volume for each oxide, which the added thickness mostly repeats.", "note": "This is one small glass. Its step scatters from glass to glass by 0.6 to 1.2 V, depending on the layer, so only the mean of many is a prediction. A state's shares are as the DFT code divides it among the atoms, and another division would give other shares.", "zero_of_the_shifts": "The blank only adds HfO₂ to HfO₂, which should shift nothing, yet its vacuum step lies 0.26 ± 0.05 V from that of the stack with no layer, for an unknown cause. So the zero of these shifts is unsure by about that much, and those from the blank were mostly more negative than the measured ones. This layer's mean shift is negative from the blank and positive from the stack with no layer, so the calculation doesn't show which way it moves a threshold.", "threshold_shift_of_all_cells_V": {"mean": -0.186, "standard_error": 0.068, "cells": 127, "mean_from_the_stack_with_no_layer": 0.075}, "r2SCAN": {"vacuum_step_hafnia_less_silica_eV": -1.372, "slab_gap_eV": 4.332, "highest_filled_state_shares": {"O": 0.94, "Si": 0.04, "Hf": 0.0, "Zr": 0.0, "Mg": 0.02}, "lowest_empty_state_shares": {"O": 0.4, "Si": 0.0, "Hf": 0.59, "Zr": 0.01, "Mg": 0.0}, "threshold_shift_V": 0.142, "largest_force_left_eV_per_angstrom": 0.08, "dopants": {"Mg": {"effective_coordination_number": 3.81, "oxygen_bond_angstrom": 1.985, "share_of_its_oxygens_on_Si": 0.67, "share_of_its_oxygens_on_Hf": 0.4}, "Zr": {"effective_coordination_number": 4.73, "oxygen_bond_angstrom": 2.06, "share_of_its_oxygens_on_Si": 0.5, "share_of_its_oxygens_on_Hf": 0.44}}, "Si_O_Si_bridges": 41, "oxygens_on_one_Si": 14, "O_O_bonds": 0}, "structure_from_the_learned_potentials": {"cell_angstrom": [10.5, 10.5, 29.0], "elements": "O Si O O Si Si O O O O O Si O Si O Si O O Si O O O O Si Si O Si O Si O Si O O O Si Si O O Si O O O Si O Si O Si Si Si O O O Si Si O O O Si O O O O O O O Si O O O O O O O O O Hf Hf O O O O O O O O Hf O O O O O O O Hf O O O O O O Hf Hf O O O O Hf O Hf Hf O O O Hf Hf O O O O Hf O O O Hf O Hf O O O Hf Hf Hf O Hf O Hf O Hf Hf Hf Hf O O Hf O Zr Zr Mg O Mg O O O Mg O O O O O O Zr Zr Mg O", "tags": "10000011001001100010110110111100101010111001000100110000111000100000101021221112222212211222121221111221111112211112122111212222222222111122111111111111111111111111", "positions_angstrom": [[8.319, 9.464, 9.912], [5.124, 1.172, 6.501], [5.323, 3.706, 8.839], [8.865, 1.651, 6.204], [7.66, 2.62, 6.723], [10.136, 1.412, 7.174], [4.982, 1.169, 13.018], [0.676, 1.832, 10.617], [8.237, 4.099, 6.471], [4.528, 6.225, 8.845], [3.786, 0.35, 10.719], [8.641, 9.618, 8.331], [7.549, 8.554, 5.48], [3.373, 4.422, 16.122], [4.753, 5.173, 16.385], [0.167, 6.698, 8.866], [8.772, 8.165, 7.629], [3.753, 8.69, 9.306], [2.841, 9.915, 9.76], [9.89, 0.076, 8.053], [0.405, 4.334, 10.327], [2.002, 1.105, 12.901], [0.75, 8.021, 8.069], [1.155, 7.636, 11.38], [1.018, 2.146, 12.18], [2.434, 0.303, 8.365], [7.218, 8.762, 10.928], [7.898, 7.929, 12.076], [1.86, 4.661, 10.993], [3.179, 4.257, 10.139], [5.025, 7.752, 8.89], [9.002, 6.321, 5.661], [5.988, 1.856, 10.614], [10.246, 2.674, 8.203], [9.019, 1.903, 14.165], [6.013, 2.256, 9.036], [7.54, 1.949, 13.449], [3.163, 4.462, 7.442], [10.174, 2.93, 9.85], [1.97, 5.244, 15.869], [6.249, 9.934, 11.622], [3.552, 1.296, 6.121], [1.809, 5.321, 7.14], [1.857, 1.42, 15.927], [9.44, 5.14, 6.689], [1.423, 5.681, 8.693], [2.34, 0.419, 6.755], [8.646, 4.731, 14.773], [8.935, 7.883, 6.021], [7.305, 10.165, 7.607], [1.773, 9.045, 10.764], [9.734, 5.978, 14.771], [4.047, 4.688, 8.834], [1.264, 8.144, 6.52], [5.156, 1.198, 8.139], [0.493, 4.634, 6.419], [6.2, 7.898, 9.981], [5.195, 0.679, 11.485], [8.734, 2.982, 10.466], [9.471, 5.82, 8.167], [0.996, 1.225, 6.35], [10.416, 8.448, 5.616], [0.547, 7.622, 12.913], [2.024, 6.709, 6.274], [6.22, 2.295, 6.011], [6.49, 9.203, 6.559], [7.465, 2.416, 8.327], [5.609, 8.139, 7.414], [10.402, 7.192, 10.384], [2.268, 9.375, 6.233], [7.379, 4.831, 15.817], [5.518, 10.246, 5.824], [4.452, 5.079, 23.47], [3.01, 5.046, 19.623], [6.937, 10.328, 21.703], [8.412, 3.328, 23.09], [9.267, 6.825, 19.421], [5.583, 8.57, 19.864], [2.665, 6.86, 17.892], [1.687, 3.325, 21.704], [4.454, 8.577, 23.467], [6.934, 3.329, 21.707], [9.659, 3.336, 21.502], [4.455, 1.578, 23.467], [8.225, 10.286, 17.655], [5.822, 5.079, 21.997], [4.412, 10.33, 21.51], [0.161, 6.734, 17.985], [2.913, 3.591, 17.529], [1.687, 6.824, 21.706], [2.012, 1.573, 23.517], [9.707, 1.58, 23.456], [5.601, 3.232, 17.84], [0.573, 5.075, 21.989], [8.91, 0.467, 14.894], [7.266, 8.579, 23.518], [2.011, 5.072, 23.519], [0.316, 1.588, 19.813], [2.969, 8.594, 19.731], [5.537, 1.636, 19.85], [1.519, 1.7, 17.858], [0.576, 8.574, 21.987], [4.408, 6.83, 21.512], [5.553, 5.179, 19.6], [8.272, 8.64, 19.611], [3.046, 7.74, 14.938], [6.836, 1.555, 18.136], [0.374, 3.367, 17.91], [6.856, 8.68, 18.094], [0.577, 1.574, 21.986], [7.267, 1.577, 23.517], [10.109, 2.082, 12.979], [8.263, 1.502, 19.637], [9.463, 10.363, 19.42], [4.238, 3.367, 19.331], [2.012, 8.576, 23.518], [0.385, 10.427, 17.87], [6.936, 6.828, 21.708], [1.689, 10.325, 21.701], [1.491, 5.152, 18.25], [4.365, 10.474, 15.088], [5.148, 7.571, 17.652], [9.705, 5.08, 23.463], [9.441, 3.273, 19.404], [9.707, 8.576, 23.458], [8.413, 6.826, 23.091], [4.407, 3.333, 21.512], [9.66, 6.829, 21.502], [7.265, 5.078, 23.52], [3.157, 3.324, 23.096], [8.413, 10.326, 23.088], [5.824, 1.577, 21.996], [9.663, 10.328, 21.502], [3.159, 10.324, 23.093], [0.28, 8.608, 19.82], [6.955, 4.964, 17.963], [3.076, 1.55, 19.142], [4.144, 6.9, 19.36], [3.159, 6.824, 23.096], [5.825, 8.578, 21.995], [4.154, 10.251, 19.38], [8.272, 5.036, 19.557], [0.276, 5.035, 19.889], [1.472, 8.492, 18.158], [0.575, 8.472, 16.086], [6.442, 0.329, 14.606], [3.165, 1.434, 14.442], [7.803, 3.267, 12.024], [6.452, 1.664, 15.979], [9.052, 6.679, 12.86], [8.081, 3.245, 17.868], [5.59, 10.367, 17.983], [3.852, 3.288, 15.005], [5.817, 3.554, 15.694], [2.066, 6.249, 11.388], [3.06, 9.687, 17.494], [9.27, 3.234, 15.078], [1.781, 3.629, 12.289], [6.403, 9.094, 15.743], [7.775, 6.851, 17.874], [1.178, 7.036, 14.915], [4.294, 8.714, 16.137], [9.758, 9.97, 16.268], [8.169, 4.831, 13.189]]}, "structure_after_r2SCAN": {"cell_angstrom": [10.5, 10.5, 29.0], "elements": "O Si O O Si Si O O O O O Si O Si O Si O O Si O O O O Si Si O Si O Si O Si O O O Si Si O O Si O O O Si O Si O Si Si Si O O O Si Si O O O Si O O O O O O O Si O O O O O O O O O Hf Hf O O O O O O O O Hf O O O O O O O Hf O O O O O O Hf Hf O O O O Hf O Hf Hf O O O Hf Hf O O O O Hf O O O Hf O Hf O O O Hf Hf Hf O Hf O Hf O Hf Hf Hf Hf O O Hf O Zr Zr Mg O Mg O O O Mg O O O O O O Zr Zr Mg O", "tags": "10000011001001100010110110111100101010111001000100110000111000100000101021221112222212211222121221111221111112211112122111212222222222111122111111111111111111111111", "positions_angstrom": [[8.302, 9.504, 9.908], [5.124, 1.172, 6.501], [5.323, 3.706, 8.839], [8.865, 1.651, 6.204], [7.66, 2.62, 6.723], [10.136, 1.412, 7.174], [4.96, 1.332, 12.92], [0.691, 1.845, 10.547], [8.237, 4.099, 6.471], [4.528, 6.225, 8.845], [3.786, 0.393, 10.666], [8.641, 9.618, 8.331], [7.549, 8.554, 5.48], [3.299, 4.627, 15.819], [4.64, 5.456, 16.001], [0.167, 6.698, 8.866], [8.772, 8.165, 7.629], [3.753, 8.69, 9.306], [2.848, 9.928, 9.734], [9.89, 0.076, 8.053], [0.41, 4.352, 10.329], [2.02, 1.068, 12.782], [0.75, 8.021, 8.069], [1.154, 7.679, 11.327], [1.043, 2.139, 12.104], [2.434, 0.303, 8.365], [7.183, 8.833, 10.916], [7.854, 8.052, 12.091], [1.864, 4.677, 10.991], [3.192, 4.283, 10.148], [5.025, 7.752, 8.89], [9.002, 6.321, 5.661], [6.0, 1.916, 10.608], [10.246, 2.674, 8.203], [8.942, 2.056, 13.945], [6.013, 2.256, 9.036], [7.492, 2.099, 13.201], [3.163, 4.462, 7.442], [10.174, 2.954, 9.835], [1.874, 5.425, 15.634], [6.208, 10.005, 11.594], [3.552, 1.296, 6.121], [1.809, 5.321, 7.14], [1.795, 1.628, 15.725], [9.44, 5.14, 6.689], [1.423, 5.681, 8.693], [2.34, 0.419, 6.755], [8.577, 4.895, 14.546], [8.935, 7.883, 6.021], [7.305, 10.165, 7.607], [1.765, 9.076, 10.709], [9.686, 6.113, 14.573], [4.047, 4.688, 8.834], [1.264, 8.144, 6.52], [5.156, 1.198, 8.139], [0.493, 4.634, 6.419], [6.191, 7.925, 9.984], [5.169, 0.747, 11.439], [8.733, 3.027, 10.43], [9.471, 5.82, 8.167], [0.996, 1.225, 6.35], [10.416, 8.448, 5.616], [0.497, 7.752, 12.813], [2.024, 6.709, 6.274], [6.22, 2.295, 6.011], [6.49, 9.203, 6.559], [7.465, 2.416, 8.327], [5.609, 8.139, 7.414], [10.378, 7.202, 10.371], [2.268, 9.375, 6.233], [7.31, 5.078, 15.568], [5.518, 10.246, 5.824], [4.436, 5.405, 23.175], [3.0, 5.35, 19.326], [6.92, 10.653, 21.408], [8.395, 3.654, 22.794], [9.281, 7.14, 19.118], [5.562, 8.875, 19.574], [2.678, 7.166, 17.564], [1.67, 3.65, 21.409], [4.438, 8.902, 23.172], [6.917, 3.655, 21.412], [9.642, 3.662, 21.207], [4.438, 1.904, 23.172], [8.236, 10.611, 17.382], [5.805, 5.405, 21.702], [4.395, 10.656, 21.215], [0.176, 7.032, 17.662], [2.897, 3.842, 17.272], [1.67, 7.15, 21.411], [1.996, 1.898, 23.222], [9.69, 1.906, 23.161], [5.584, 3.564, 17.541], [0.557, 5.401, 21.694], [8.767, 0.626, 14.683], [7.25, 8.905, 23.223], [1.995, 5.398, 23.224], [0.311, 1.921, 19.526], [2.945, 8.886, 19.466], [5.537, 1.985, 19.561], [1.493, 2.03, 17.64], [0.56, 8.9, 21.692], [4.392, 7.156, 21.216], [5.544, 5.478, 19.332], [8.267, 8.95, 19.315], [2.969, 7.882, 14.666], [6.827, 1.871, 17.866], [0.347, 3.693, 17.63], [6.859, 8.973, 17.786], [0.56, 1.9, 21.691], [7.251, 1.903, 23.222], [10.159, 2.108, 12.91], [8.263, 1.819, 19.36], [9.445, 10.669, 19.135], [4.237, 3.663, 19.04], [1.996, 8.902, 23.222], [0.407, 10.722, 17.632], [6.919, 7.153, 21.412], [1.673, 10.651, 21.406], [1.489, 5.453, 17.956], [4.353, 10.561, 14.903], [5.205, 7.744, 17.417], [9.689, 5.406, 23.168], [9.42, 3.601, 19.12], [9.69, 8.902, 23.163], [8.396, 7.152, 22.796], [4.39, 3.659, 21.217], [9.643, 7.155, 21.207], [7.248, 5.403, 23.225], [3.141, 3.65, 22.801], [8.396, 10.652, 22.792], [5.807, 1.903, 21.701], [9.646, 10.654, 21.207], [3.142, 10.65, 22.798], [0.264, 8.898, 19.531], [6.95, 5.294, 17.698], [3.078, 1.823, 18.865], [4.124, 7.191, 19.088], [3.142, 7.15, 22.801], [5.808, 8.904, 21.7], [4.152, 10.525, 19.089], [8.26, 5.363, 19.284], [0.263, 5.375, 19.593], [1.473, 8.8, 17.879], [0.568, 8.79, 15.841], [6.435, 0.503, 14.443], [3.155, 1.537, 14.305], [7.604, 3.44, 11.817], [6.395, 1.923, 15.733], [9.066, 6.781, 12.687], [8.061, 3.57, 17.605], [5.62, 10.673, 17.747], [3.788, 3.44, 14.776], [5.745, 3.821, 15.437], [2.035, 6.272, 11.388], [3.124, 9.879, 17.211], [9.157, 3.388, 14.862], [1.818, 3.614, 12.257], [6.404, 9.262, 15.582], [7.827, 7.152, 17.572], [1.091, 7.238, 14.776], [4.26, 8.772, 15.877], [9.789, 10.274, 16.022], [8.107, 4.972, 12.966]]}, "run_times": ["melt and quench of 2 cells with the learned potential PET-MAD, 64 runs (164 atoms): 2,145 to 4,724 s each on 4 vCPUs (AMD EPYC, Intel Xeon).", "r²SCAN relaxation, 127 runs (164 atoms): 98 to 1,416 s each on 16 vCPUs (AMD EPYC, Intel Xeon).", "HSE06 single point, 4 runs (164 atoms): 370 to 740 s each on 16 vCPUs (AMD EPYC, Intel Xeon)."]}